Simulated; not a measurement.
{"formula": "NaB(OH)4", "space_group": "P2_12_12_1", "property": "dielectric response", "method": {"name": "r²SCAN perturbation theory, at 0 K", "program": "dft"}, "notes": ["Harmonic stretches of bonds to H lie several per cent above the real ones.", "Any group that turns in the real crystal, and would add to the static permittivity, is held here in one orientation.", "The indices and the reflectance, at normal incidence, hold well below the gap and above the vibrations, and the polarisability is by Clausius and Mossotti's relation. A single permittivity is a mean over directions, and the single index and the reflectance follow from the mean electronic permittivity. The principal indices are listed lowest first, and the birefringence is their spread.", "Tensors have x along a and y in the plane of a and b, and a Born tensor is that of the atom at its site's listed position, with a row for each direction of the field. An element's sites are numbered in the structure's order.", "The listed frequencies are harmonic, at Γ and transverse, with each degenerate set given once. Stability away from Γ wasn't calculated.", "The static permittivity is for a cell that keeps its shape, so it leaves out any part from a piezoelectric strain.", "The remaining notes are on the crystal's structure and ground state.", "The gap in r²SCAN is typically 20 to 30% too narrow, by our tests."], "structure": {"cell": {"a": 5.328, "b": 6.484, "c": 9.432}, "sites": [["Na", "4a", 0.0433, 0.2206, 0.2286], ["H", "4a", 0.0053, 0.7311, 0.7836], ["H", "4a", 0.1578, 0.2174, 0.9377], ["H", "4a", 0.1799, 0.8985, 1.0018], ["H", "4a", 0.2166, 0.445, 0.5932], ["B", "4a", 0.0234, 0.5092, 0.9399], ["O", "4a", 0.1025, 0.7009, 0.8699], ["O", "4a", 0.1089, 0.5157, 0.0893], ["O", "4a", 0.1341, 0.3279, 0.8681], ["O", "4a", 0.2467, 0.0108, 0.0599]], "relaxed_in": "r²SCAN", "starting_structure": "a calculated one from the Open Quantum Materials Database"}, "values": {"static_permittivity": 5.59, "electronic_permittivity": 2.28, "ionic_permittivity": 3.31, "refractive_index": 1.51, "principal_refractive_indices": [1.495, 1.512, 1.523], "birefringence": 0.028, "reflectance_below_the_gap": 0.041, "electronic_polarisability_Å3_per_formula_unit": 5.82, "static_permittivity_tensor": [[4.38, 0, 0], [0, 7.32, 0], [0, 0, 5.05]], "electronic_permittivity_tensor": [[2.24, 0, 0], [0, 2.32, 0], [0, 0, 2.29]], "born_charges_e": [{"site": "Na", "mean": 1.07, "tensor": [[1.08, 0, 0], [0.02, 0.99, 0], [-0.02, -0.02, 1.13]]}, {"site": "H1", "mean": 0.62, "tensor": [[0.44, -0.17, 0.18], [-0.18, 0.39, -0.31], [0.29, -0.31, 1.03]]}, {"site": "H2", "mean": 0.56, "tensor": [[0.42, -0.21, 0.19], [-0.17, 0.76, -0.35], [0.13, -0.31, 0.5]]}, {"site": "H3", "mean": 0.54, "tensor": [[0.43, 0.2, 0.17], [0.18, 0.66, 0.26], [0.13, 0.23, 0.53]]}, {"site": "H4", "mean": 0.41, "tensor": [[0.34, 0.05, -0.07], [0.07, 0.5, -0.03], [-0.06, -0.02, 0.38]]}, {"site": "B", "mean": 2.18, "tensor": [[2.18, -0.08, 0.07], [-0.07, 2.4, 0.02], [-0.22, 0.01, 1.95]]}, {"site": "O1", "mean": -1.43, "tensor": [[-1.12, -0.09, -0.08], [-0.1, -1.66, 0.32], [-0.02, 0.31, -1.52]]}, {"site": "O2", "mean": -1.19, "tensor": [[-0.95, 0, -0.36], [0, -1.06, -0.1], [-0.23, -0.05, -1.55]]}, {"site": "O3", "mean": -1.4, "tensor": [[-1.1, 0.27, -0.1], [0.28, -1.7, -0.23], [-0.04, -0.29, -1.38]]}, {"site": "O4", "mean": -1.35, "tensor": [[-1.72, 0.03, -0.16], [0.05, -1.27, 0.08], [-0.22, 0.07, -1.07]]}], "infrared_active_frequencies_cm-1": [79, 82, 99, 107, 134, 141, 150, 158, 164, 169, 171, 173, 190, 223, 225, 230, 235, 238, 247, 259, 266, 266, 267, 275, 383, 386, 392, 406, 434, 435, 478, 497, 507, 521, 525, 527, 529, 529, 538, 546, 548, 560, 741, 743, 749, 755, 761, 790, 842, 851, 876, 882, 893, 917, 919, 925, 949, 961, 970, 971, 982, 1012, 1015, 1130, 1143, 1148, 1230, 1268, 1269, 1279, 1292, 1293, 1309, 1328, 1339, 3284, 3301, 3352, 3406, 3412, 3418, 3467, 3502, 3507, 3745, 3749, 3749], "permittivity_that_each_adds": [0.04, 0.7, 0.07, 0.0, 0.07, 0.17, 0.0, 0.05, 0.02, 0.38, 0.02, 0.02, 0.01, 0.12, 0.03, 0.1, 0.01, 0.02, 0.01, 0.05, 0.11, 0.01, 0.1, 0.11, 0.0, 0.0, 0.03, 0.01, 0.0, 0.01, 0.2, 0.01, 0.0, 0.0, 0.06, 0.01, 0.0, 0.0, 0.0, 0.02, 0.0, 0.0, 0.0, 0.0, 0.0, 0.0, 0.01, 0.01, 0.03, 0.0, 0.14, 0.05, 0.07, 0.01, 0.05, 0.03, 0.04, 0.0, 0.01, 0.06, 0.02, 0.01, 0.0, 0.01, 0.01, 0.02, 0.01, 0.01, 0.01, 0.0, 0.01, 0.01, 0.0, 0.02, 0.0, 0.0, 0.03, 0.01, 0.0, 0.0, 0.02, 0.0, 0.0, 0.0, 0.0, 0.0, 0.0], "other_optical_frequencies_cm-1": [67, 99, 127, 136, 180, 197, 231, 235, 259, 363, 392, 484, 524, 540, 563, 753, 755, 843, 900, 923, 940, 959, 1130, 1203, 1270, 1310, 3286, 3412, 3463, 3745], "highest_polar_longitudinal_frequency_cm-1": 3752}, "measured": ["Measured on NaBO2(H2O)2 (P-1): refractive index 1.439 (at 589 nm, least principal value).", "Measured on NaBO2(H2O)2 (P-1): refractive index 1.484 (at 589 nm, greatest principal value)."], "ground_state": {"method": "r²SCAN", "program": "dft", "energy_above_hull_meV_per_atom": 0, "magnetic_order": "none"}, "notes_on_the_results": {"notes": ["Of the 3.31 that the ions add to the mean permittivity, 0.70 comes from the vibration at 82 cm⁻¹ (kinetic energy 47% O and 46% Na) and 0.38 from that at 169 cm⁻¹ (53% O and 43% Na). The polar vibrations' mean frequency, weighted by what each adds and taken over inverse squares, is 145 cm⁻¹.", "The lowest optical vibration's kinetic energy is 63% O and 28% Na, and the highest one's 94% H."], "on_the_method": {"known_error": "In our tests against measurements, in r²SCAN, electronic permittivities of main-group and closed-shell compounds were typically 4% too high (65 crystals), and static ones under 20 were 4% off (85, mostly measured at room temperature), but no tested crystal was molecular or hydrogen-bonded."}}, "run_times": {"this_property": ["r²SCAN DFPT Γ-point phonons, permittivity and Born charges with their ground state (40 atoms, 36 k-points, further k-points of its own for the field's response): 2.0 min on 16 vCPUs (Intel Xeon)."]}}